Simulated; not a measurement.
{"formula": "AlN", "crystal": "AlN", "space_group": "P6_3mc", "property": "how much a point defect lowers the lattice thermal conductivity", "of": {"defect": "H on N's site", "site": "2b (0.3333, 0.6667, 0.3833)", "charge": 0, "unpaired_electrons": 0, "guest's_distance_from_that_site_in_r²SCAN_Å": 1.73, "masses_amu": {"H": 1.0, "N": 14.0}, "1e20_per_cm3_as_percent_of_the_atoms": 0.1}, "series": ["Defects on N's site in AlN, at a charge of 0, as scatterers of heat", "H on N's site in AlN, at each charge, as a scatterer of heat", "H on N's site in different crystals, at a charge of 0, as a scatterer of heat"], "method": {"programs": "VASP 6.6.1 for the forces, phono3py 4.13 for three-phonon scattering and the Boltzmann equation, FourPhonon 1.3 for four-phonon scattering, and our own scripts for the sum over the three lowest branches, isotope scattering (by Tamura's formula), relaxations, force constants and T-matrix", "steps": ["The defect's spin and starting structure were taken from a separate search of ours in VASP, among several structures. By that search's energies in r²SCAN, set against HSE06's band edges, this is its stable charge for Fermi levels from 3.24 to 4.86 eV above the valence-band top, in a gap of 5.6 eV.", "It was relaxed in r²SCAN in supercells of 72 and 192 sites, and from r²SCAN's structure in HSE06 and in PBEsol in 72, each at that method's own lattice constants. Since one k-point can distort a defect in the small supercell, r²SCAN relaxed it there with 3 symmetric ones, and the force that one alone then leaves was taken out of the other two methods' relaxations. Its distances and stretching constants are given for the large supercell in r²SCAN, and for the small one in the other two.", "In each of those, force constants were calculated for the guest and its first neighbours, and for any far-moved or spin-bearing atoms and their neighbours, by moves of ±0.02 Å, with symmetry used for equivalent atoms. In r²SCAN's small supercell that was done for the nearest 22 atoms, out to about the second neighbours, and every method takes the outer ones' part from there. HSE06 and PBEsol take the change from the small supercell to the large one from r²SCAN. Further out, to about 9 Å, the change in the force constants comes from the defect's strain and the pure crystal's third-order constants.", "Each phonon's rate of scattering is the T-matrix's, which holds to all orders for one defect in an endless crystal (after Mingo and others, 2010). It's averaged over the defect's orientations, multiplied by the concentration, and added to the phonon's other rates. A rate that is given for a frequency is a weighted mean over the phonons within about 12% of it, each scaled to it as the fourth power (or within about 20% and as the square, for the pure crystal's). So near a sharp resonance it can be far from the rate at that very frequency. Mass and bonds interfere, so their separate parts don't add up to the whole. A resonance here is a frequency at which one scattering channel's phase shift rises through an odd multiple of π/2, where that channel scatters as strongly as it can. It may be sharp or very broad, and is counted only if the shift goes on by at least 0.1π before it falls back. The shifts are found with the crystal's spectrum smoothed over about 0.2% of its highest frequency, so a resonance that needs a sharper feature of that spectrum, such as a flat band's edge, isn't counted. In 200 tests on coarser grids of frequencies and wavevectors, 96% gave the same result within 3%. In the others the lowest resonance moved by up to 60%, or was found on only one grid.", "The pure crystal was relaxed in each method, at 0 K and with no thermal expansion. HSE06's was relaxed in r²SCAN with the hybrid's change in the forces and stress added, as found in a supercell of 72 atoms.", "Its harmonic force constants come from moving each atom by ±0.02 Å, in r²SCAN in a supercell of 192 atoms. HSE06's and PBEsol's are those, plus the method's own difference from r²SCAN in 72 atoms. Each supercell has one k-point, away from Γ, and a cutoff of 420 eV. The dipoles' long-range part has VASP's Born charges in PBEsol, and the electronic permittivity in r²SCAN from our DFT code. It's multiplied by 1.01 in HSE06 and 0.92 in PBEsol, as fitted to their distant force constants.", "Its third- and fourth-order constants were fitted to the forces in small, randomly shaken supercells, in r²SCAN and in PBEsol. HSE06 has no fit of its own. It takes r²SCAN's, with the third order multiplied by 0.99, the ratio of the two methods' cubic forces in one shaken supercell.", "The conductivity is the lattice's alone, with three-phonon, four-phonon and natural isotope scattering, and is a mean over directions unless one is named. Relaxation times were summed over a mesh of 10,625 wavevectors, except in the three lowest branches, which our own script summed over 6,000 distinct ones that crowd towards Γ. There the three- and four-phonon rates are interpolated, with the three-phonon ones near Γ calculated on meshes two and four times as fine. For longer waves than were calculated, both are taken to fall as the square of the frequency. What the full solution of the Boltzmann equation adds to the relaxation times' result was taken from a mesh of 2,025 wavevectors, and the tunnelling between branches was added."], "known_error": "This method missed our pass mark against measurements at 300 K. For 11 impurities that give few free carriers, r²SCAN's added thermal resistivity is typically off by a factor of 1.6, either way, where the mark was 1.5. The worst three are off by 2.5 to 3, and the conductivity itself typically by 22%. Of 21 pairs of their samples that differ clearly, 15 are in the right order. A twelfth impurity gave no result. The change in the force constants is cut off beyond the nearest atoms, in every method alike. Against r²SCAN's own forces for a frozen sound wave, on ten dopants, that put the bonds' part of the scattering off by about 10% in the middle of the acoustic band, and by a typical factor of 1.5 (2.7 at worst) at the lowest frequencies tested, either way. Against published calculations of 12 defects, r²SCAN's added resistivity is within 40% for nine. For three shallow dopants it's about two to four times smaller than theirs, which we haven't explained."}, "results": {"r²SCAN": {"mean_conductivity_at_300_K_W_per_m_K": {"pure": 339, "1e17 per cm³": 338, "1e18 per cm³": 329, "1e19 per cm³": 270, "1e20 per cm³": 130, "1e21 per cm³": 39.2}, "defects_per_cm3_that_lower_it_by": {"a tenth": 4e+18, "half": 5.3e+19}, "with_1e20_defects_per_cm3": {"fall_at_300_K_percent": 62, "added_thermal_resistivity_at_300_K_m_K_per_kW": 4.8, "conductivity_at_300_K_with_part_of_the_scattering_W_per_m_K": {"the change of mass alone": 319, "the change of the bonds alone": 129}, "other_conductivities_W_per_m_K": {"across c, at 300 K": {"pure": 347, "with_defects": 129}, "along c, at 300 K": {"pure": 324, "with_defects": 132}, "at 200 K": {"pure": 724, "with_defects": 177}, "at 400 K": {"pure": 219, "with_defects": 105}, "at 600 K": {"pure": 129, "with_defects": 76.6}, "with boundaries that limit free paths to 20 nm, at 300 K": {"pure": 36.8, "with_defects": 27.7}, "with boundaries that limit free paths to 100 nm, at 300 K": {"pure": 103, "with_defects": 53.8}, "with boundaries that limit free paths to 1000 nm, at 300 K": {"pure": 227, "with_defects": 83.6}}, "below_which_half_of_the_heat_is_carried_by_relaxation_times_at_300_K": {"frequency_THz": {"pure": 5.4}, "free_path_nm": {"pure": 280}}, "mean_scattering_rates_of_phonons_at_300_K_per_ns": {"2 THz": {"by_the_defects": 1.7, "by_their_mass_alone": 0.024, "by_their_bonds_alone": 1.8, "in_the_pure_crystal": 3.2}, "3 THz": {"by_the_defects": 13, "by_their_mass_alone": 0.12, "by_their_bonds_alone": 15, "in_the_pure_crystal": 7.0}, "4 THz": {"by_the_defects": 87, "by_their_mass_alone": 0.35, "by_their_bonds_alone": 110, "in_the_pure_crystal": 13}, "6 THz": {"by_the_defects": 150, "by_their_mass_alone": 1.6, "by_their_bonds_alone": 150, "in_the_pure_crystal": 32}, "8 THz": {"by_the_defects": 110, "by_their_mass_alone": 7.4, "by_their_bonds_alone": 100, "in_the_pure_crystal": 63}, "12 THz": {"by_the_defects": 120, "by_their_mass_alone": 6.0, "by_their_bonds_alone": 110, "in_the_pure_crystal": 150}}}, "lowest_resonance": {"frequency_THz": 4.8}, "the_guest's_neighbours": [{"to": "2 Al", "distance_Å": 1.63, "stretching_constant_eV_per_Å2": 6.8}, {"to": "1 Al", "distance_Å": 2.11, "stretching_constant_eV_per_Å2": -1.3}, {"to": "2 N", "distance_Å": 2.29, "stretching_constant_eV_per_Å2": 3.4}, {"to": "2 N", "distance_Å": 2.31, "stretching_constant_eV_per_Å2": 2.7}, {"to": "1 Al", "distance_Å": 3.22, "stretching_constant_eV_per_Å2": 0.0}, {"to": "1 Al", "distance_Å": 3.25, "stretching_constant_eV_per_Å2": -0.1}], "N's_neighbours_in_the_pure_crystal": [{"to": "3 Al", "distance_Å": 1.89, "stretching_constant_eV_per_Å2": 9.0}, {"to": "1 Al", "distance_Å": 1.9, "stretching_constant_eV_per_Å2": 8.2}], "principal_stiffnesses_against_moving_that_atom_alone_eV_per_Å2": {"H": [3.8, 4.4, 17.9], "N in the pure crystal": [21.3, 22.4, 22.4]}}, "HSE06": {"mean_conductivity_at_300_K_W_per_m_K": {"pure": 334, "1e17 per cm³": 333, "1e18 per cm³": 324, "1e19 per cm³": 265, "1e20 per cm³": 127, "1e21 per cm³": 38.2}, "defects_per_cm3_that_lower_it_by": {"a tenth": 3.9e+18, "half": 5.2e+19}, "with_1e20_defects_per_cm3": {"fall_at_300_K_percent": 62, "added_thermal_resistivity_at_300_K_m_K_per_kW": 4.9, "conductivity_at_300_K_with_part_of_the_scattering_W_per_m_K": {"the change of mass alone": 315, "the change of the bonds alone": 127}, "other_conductivities_W_per_m_K": {"across c, at 300 K": {"pure": 342, "with_defects": 126}, "along c, at 300 K": {"pure": 320, "with_defects": 130}, "at 200 K": {"pure": 712, "with_defects": 172}, "at 400 K": {"pure": 216, "with_defects": 103}, "at 600 K": {"pure": 127, "with_defects": 75.6}, "with boundaries that limit free paths to 20 nm, at 300 K": {"pure": 36.8, "with_defects": 27.7}, "with boundaries that limit free paths to 100 nm, at 300 K": {"pure": 102, "with_defects": 53.7}, "with boundaries that limit free paths to 1000 nm, at 300 K": {"pure": 224, "with_defects": 82.7}}, "below_which_half_of_the_heat_is_carried_by_relaxation_times_at_300_K": {"frequency_THz": {"pure": 5.3}, "free_path_nm": {"pure": 280}}, "mean_scattering_rates_of_phonons_at_300_K_per_ns": {"2 THz": {"by_the_defects": 1.9, "by_their_mass_alone": 0.025, "by_their_bonds_alone": 2.0, "in_the_pure_crystal": 3.3}, "3 THz": {"by_the_defects": 16, "by_their_mass_alone": 0.12, "by_their_bonds_alone": 17, "in_the_pure_crystal": 7.1}, "4 THz": {"by_the_defects": 110, "by_their_mass_alone": 0.35, "by_their_bonds_alone": 140, "in_the_pure_crystal": 14}, "6 THz": {"by_the_defects": 140, "by_their_mass_alone": 1.6, "by_their_bonds_alone": 140, "in_the_pure_crystal": 32}, "8 THz": {"by_the_defects": 100, "by_their_mass_alone": 7.4, "by_their_bonds_alone": 100, "in_the_pure_crystal": 65}, "12 THz": {"by_the_defects": 120, "by_their_mass_alone": 5.7, "by_their_bonds_alone": 110, "in_the_pure_crystal": 150}}}, "lowest_resonance": {"frequency_THz": 4.7}, "the_guest's_neighbours": [{"to": "2 Al", "distance_Å": 1.64, "stretching_constant_eV_per_Å2": 6.5}, {"to": "1 Al", "distance_Å": 2.12, "stretching_constant_eV_per_Å2": -1.2}, {"to": "2 N", "distance_Å": 2.3, "stretching_constant_eV_per_Å2": 3.4}, {"to": "2 N", "distance_Å": 2.31, "stretching_constant_eV_per_Å2": 2.9}, {"to": "2 Al", "distance_Å": 3.23, "stretching_constant_eV_per_Å2": -0.1}], "N's_neighbours_in_the_pure_crystal": [{"to": "3 Al", "distance_Å": 1.89, "stretching_constant_eV_per_Å2": 8.8}, {"to": "1 Al", "distance_Å": 1.9, "stretching_constant_eV_per_Å2": 7.9}], "principal_stiffnesses_against_moving_that_atom_alone_eV_per_Å2": {"H": [3.6, 4.3, 17.5], "N in the pure crystal": [21.2, 22.4, 22.4]}}, "PBEsol": {"mean_conductivity_at_300_K_W_per_m_K": {"pure": 308, "1e17 per cm³": 307, "1e18 per cm³": 300, "1e19 per cm³": 249, "1e20 per cm³": 122, "1e21 per cm³": 37.0}, "defects_per_cm3_that_lower_it_by": {"a tenth": 4.4e+18, "half": 5.7e+19}, "with_1e20_defects_per_cm3": {"fall_at_300_K_percent": 61, "added_thermal_resistivity_at_300_K_m_K_per_kW": 5.0, "conductivity_at_300_K_with_part_of_the_scattering_W_per_m_K": {"the change of mass alone": 290, "the change of the bonds alone": 120}, "other_conductivities_W_per_m_K": {"across c, at 300 K": {"pure": 314, "with_defects": 120}, "along c, at 300 K": {"pure": 297, "with_defects": 125}, "at 200 K": {"pure": 644, "with_defects": 164}, "at 400 K": {"pure": 201, "with_defects": 98.2}, "at 600 K": {"pure": 118, "with_defects": 71.8}, "with boundaries that limit free paths to 20 nm, at 300 K": {"pure": 35.5, "with_defects": 26.8}, "with boundaries that limit free paths to 100 nm, at 300 K": {"pure": 97.6, "with_defects": 51.8}, "with boundaries that limit free paths to 1000 nm, at 300 K": {"pure": 211, "with_defects": 80.6}}, "below_which_half_of_the_heat_is_carried_by_relaxation_times_at_300_K": {"frequency_THz": {"pure": 5.2}, "free_path_nm": {"pure": 260}}, "mean_scattering_rates_of_phonons_at_300_K_per_ns": {"2 THz": {"by_the_defects": 1.9, "by_their_mass_alone": 0.029, "by_their_bonds_alone": 1.9, "in_the_pure_crystal": 3.7}, "3 THz": {"by_the_defects": 14, "by_their_mass_alone": 0.14, "by_their_bonds_alone": 16, "in_the_pure_crystal": 7.8}, "4 THz": {"by_the_defects": 88, "by_their_mass_alone": 0.4, "by_their_bonds_alone": 110, "in_the_pure_crystal": 15}, "6 THz": {"by_the_defects": 130, "by_their_mass_alone": 1.9, "by_their_bonds_alone": 130, "in_the_pure_crystal": 36}, "8 THz": {"by_the_defects": 110, "by_their_mass_alone": 8.1, "by_their_bonds_alone": 110, "in_the_pure_crystal": 70}, "12 THz": {"by_the_defects": 110, "by_their_mass_alone": 5.7, "by_their_bonds_alone": 110, "in_the_pure_crystal": 180}}}, "lowest_resonance": {"frequency_THz": 4.8}, "the_guest's_neighbours": [{"to": "2 Al", "distance_Å": 1.66, "stretching_constant_eV_per_Å2": 6.1}, {"to": "1 Al", "distance_Å": 2.08, "stretching_constant_eV_per_Å2": -0.9}, {"to": "2 N", "distance_Å": 2.3, "stretching_constant_eV_per_Å2": 3.1}, {"to": "2 N", "distance_Å": 2.3, "stretching_constant_eV_per_Å2": 2.5}, {"to": "1 Al", "distance_Å": 3.27, "stretching_constant_eV_per_Å2": 0.0}, {"to": "1 Al", "distance_Å": 3.28, "stretching_constant_eV_per_Å2": -0.2}], "N's_neighbours_in_the_pure_crystal": [{"to": "3 Al", "distance_Å": 1.89, "stretching_constant_eV_per_Å2": 8.8}, {"to": "1 Al", "distance_Å": 1.9, "stretching_constant_eV_per_Å2": 7.9}], "principal_stiffnesses_against_moving_that_atom_alone_eV_per_Å2": {"H": [3.5, 4.2, 16.0], "N in the pure crystal": [19.9, 21.1, 21.1]}}}, "agreement": "At 300 K, 1e20 of these defects per cm³ lower the mean conductivity by 62% in r²SCAN, 62% in HSE06 and 61% in PBEsol. So the methods agree closely on the added resistivity, whose largest value is 1.05 times the smallest. Beside that of the N that it replaces, the guest's mean stiffness is 61% lower in r²SCAN, 61% lower in HSE06 and 62% lower in PBEsol. In every method the change of the bonds alone scatters more than that of mass. The lowest resonance is at 4.8 THz in r²SCAN, 4.7 THz in HSE06 and 4.8 THz in PBEsol.", "structure": {"host": {"cell_in_Å": {"r²SCAN": {"a": 3.105, "c": 4.976}, "HSE06": {"a": 3.104, "c": 4.975}, "PBEsol": {"a": 3.113, "c": 4.982}}, "sites_in_r²SCAN": [["Al", "2b", 0.3333, 0.6667, 0.0017], ["N", "2b", 0.3333, 0.6667, 0.3833]], "starting_structure": "a measured one from the Crystallography Open Database"}, "the_guest's_place_in_r²SCAN_as_fractions_of_the_cell": [0.871, 0.936, 0.575], "nearby_atoms_in_r²SCAN_in_Å_from_the_guest_with_x_along_a_and_y_in_the_plane_of_a_and_b": [["H", 0.0, 0.0, 0.0], ["Al", 0.36, -1.56, -0.32], ["Al", -1.17, 1.09, -0.32], ["Al", 1.8, 1.04, -0.37], ["N", 1.92, -0.75, -1.0], ["N", 0.31, 2.04, -1.0], ["N", 0.31, -1.66, 1.58], ["N", -1.28, 1.1, 1.58], ["Al", -1.23, -0.71, 2.13], ["N", 1.84, 1.06, 1.54], ["Al", 1.86, -0.73, 2.14], ["Al", 0.3, 1.97, 2.14], ["Al", -1.29, -0.75, -2.86], ["Al", -2.79, -1.61, -0.43]]}, "notes": {"on all the methods": ["These values are for this defect alone, spread at random, with no clusters or precipitates. The higher concentrations may be far more than the crystal can dissolve.", "In r²SCAN the guest has moved 1.7 Å off the site of the N that it replaces, so it isn't a plain substitution, and is more like an interstitial beside a vacancy.", "Spin–orbit coupling is left out.", "In r²SCAN, the added resistivity at 1e20 per cm³ changes by 2% without the finest mesh of wavevectors, by relaxation times, and by 4.8% if the second neighbours' own force constants come from the strain alone.", "The pure crystal's own force constants and scattering rates were calculated once beforehand, in 203 core-hours, which the runs below leave out."]}, "run_times": ["r²SCAN relaxation in VASP, 2 runs (72 to 192 atoms): 339 to 657 s each on 32 vCPUs (AMD EPYC, Intel Xeon).", "r²SCAN relaxation in VASP (72 atoms): 64 s on 16 vCPUs (Intel Xeon).", "r²SCAN force constants in VASP, 2 runs (72 atoms): 717 to 2,674 s each on 16 vCPUs (Intel Xeon).", "the change in the force constants, and the supercell's stability, 4 runs: 2 to 3 s each on 4 vCPUs (AMD EPYC, Intel Xeon).", "r²SCAN force constants in VASP, 3 runs (192 atoms): 866 to 2,785 s each on 32 vCPUs (AMD EPYC, Intel Xeon).", "the T-matrix, and the Boltzmann equation in phono3py, 3 runs: 191 to 246 s each on 16 vCPUs (AMD EPYC, Intel Xeon).", "the scattering's phase shifts, for any resonances, 3 runs: 49 to 85 s each on 16 vCPUs (AMD EPYC).", "HSE06 relaxation in VASP (72 atoms): 615 s on 16 vCPUs (AMD EPYC).", "HSE06 force constants in VASP (72 atoms): 2,157 s on 16 vCPUs (Intel Xeon).", "PBEsol relaxation in VASP (72 atoms): 111 s on 16 vCPUs (AMD EPYC).", "PBEsol force constants in VASP (72 atoms): 572 s on 16 vCPUs (AMD EPYC)."]}